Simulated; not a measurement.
{"formula": "Mg3Ag7Ga2", "space_group": "I4/mmm", "property": "relaxed structure and formation energy", "method": {"name": "r²SCAN", "program": "dft", "known_error": "On alloys and other crystals with few anions or none in our tests, it missed measured formation enthalpies by 0.05 eV per atom and volumes by 1.5% on average. Its competing phases and elements may have used any of our builds. Put on one zero, their energies agreed within 0.13 meV per atom in nine of ten, but about one magnetic run in fifty ended in another state."}, "notes": ["A learned potential took the relaxation's first steps, and DFT finished it. No distortion of lower symmetry was looked for, except any that an order of spins or orbitals brings, so the crystal may be unstable against one.", "The hull is built from a list of measured and predicted phases of these elements, in the same method. Most of those were relaxed by a learned potential and then loosely by DFT, which in a few left the potential's cell as it was.", "In our tests the cohesive energies of 22 transition metals missed by 0.4 eV per atom on average, and a compound carries its elements' errors in proportion.", "The states at the Fermi level are averaged over about 0.1 eV.", "A label such as Mg1 counts that element's sites, in the structure's order.", "The formation energy is relative to hcp Mg, fcc Ag and α-Ga."], "caution": "Some of these results are doubtful; see the notes after them.", "values": {"formation_energy_eV_per_atom": -0.12, "energy_above_hull_meV_per_atom": 8, "cohesive_energy_eV_per_atom": 2.69, "band_gap_eV": 0.0, "states_at_fermi_level_per_eV_per_atom": 0.25, "unenhanced_sommerfeld_coefficient_mJ_per_K2_per_mol_of_atoms": 0.58, "density_g_per_cm3": 7.79, "volume_Å3_per_atom": 17.18, "magnetic_order": "none", "dimensions_of_bonding": 3, "is_polar": false, "nearest_neighbours_Å": {"Mg–Ag": 2.8, "Ag–Ga": 2.81, "Ag–Ag": 2.87}, "neighbours": {"Mg1": "12 Ag (8 at 2.87 and 4 at 3.07 Å) [cuboctahedron]", "Mg2": "8 Ag (4 at 2.80 and 4 at 2.83 Å) and 4 Ga at 3.07 Å [cuboctahedron]", "Ag1": "8 Ag at 2.87 Å and 4 Mg at 3.07 Å [cuboctahedron]", "Ag2": "4 Ga at 2.81 Å, 4 Mg at 2.83 Å and 4 Ag at 3.07 Å [cuboctahedron]", "Ag3": "4 Mg (2 at 2.80 and 2 at 2.87 Å), 2 Ga at 2.82 Å and 6 Ag (2 at 2.87 and 4 at 3.07 Å) [cuboctahedron]", "Ga": "8 Ag (4 at 2.81 and 4 at 2.82 Å) and 4 Mg at 3.07 Å [cuboctahedron]"}, "lowest_mixture_of_other_formulas": [{"formula": "MgAg3", "space_group": "Cmcm", "share_of_atoms": 0.745, "formation_energy_eV_per_atom": -0.13, "structure_is_by_analogy": true}, {"formula": "Mg2Ga5", "space_group": "I4/mmm", "share_of_atoms": 0.223, "formation_energy_eV_per_atom": -0.137, "structure_is_from": "the Materials Project"}, {"formula": "Ag7Ga2", "space_group": "P-62m", "share_of_atoms": 0.032, "formation_energy_eV_per_atom": -0.014, "structure_is_by_analogy": true}], "energy_above_that_mixture_meV_per_atom": 8}, "structure": {"cell": {"a": 4.347, "c": 21.812}, "sites": [["Mg", "2a", 0, 0, 0], ["Mg", "4e", 0, 0, 0.3328], ["Ag", "2b", 0, 0, 0.5], ["Ag", "4d", 0, 0.5, 0.25], ["Ag", "8g", 0, 0.5, 0.0862], ["Ga", "4e", 0, 0, 0.1684]], "relaxed_in": "r²SCAN", "before_relaxation": {"source": "a guess, made by putting other elements into another crystal's structure, and relaxing or resizing it with learned potentials", "space_group": "I4/mmm", "cell": {"a": 4.587, "c": 19.525}, "sites": [["Mg", "2a", 0, 0, 0], ["Mg", "4e", 0, 0, 0.3335], ["Ag", "2b", 0, 0, 0.5], ["Ag", "4d", 0, 0.5, 0.25], ["Ag", "8g", 0, 0.5, 0.0862], ["Ga", "4e", 0, 0, 0.1664]]}}, "notes_on_the_results": {"notes": ["Learned potentials relaxed some other structures of this formula and put them higher, and DFT didn't calculate them, so one may still be lower.", "No lower state came from starting with parallel spins."]}, "run_times": {"relaxation_and_ground_state": ["The learned potential PET-MAD, first guess at the structure, which DFT may not use (12 atoms): 11 s on 4 vCPUs (Intel Xeon).", "r²SCAN single point, 5 runs (12 atoms): from 7 s (144 k-points, light settings) to 25 s (512 k-points) on 4 vCPUs (Intel Xeon), summing to 74 s.", "r²SCAN relaxation, 2 runs (12 atoms, 243 k-points): 6 s (2 steps) and 23 s (14 steps) on 16 vCPUs (Intel Xeon).", "r²SCAN single point with band energies (12 atoms, 243 k-points, bands at 127 k-points): 13 s on 16 vCPUs (Intel Xeon).", "Together these used 17 vCPU-minutes."]}}